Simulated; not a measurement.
{"subject": "A step of wet etching: the Si–Si bond of SiH₂(OH)–SiH₃, attacked in water by OH⁻ with N(CH₃)₄⁺, with 3 further water molecules", "context": "The cluster is a free molecule that stands for one site of silicon, with no lattice to hold it. The etchant is met in concentrated TMAH. Clusters and etchants are crossed systematically, so this needn't be a workable etch, and one step's rate isn't a film's etch rate.", "cluster_smiles": "O[SiH2:1][SiH3:2]", "etchant_smiles": "[OH-:3].C[N+](C)(C)C", "numbered_atoms": "1 is the centre, 2 leaves it, and 3 or an atom like it attacks. Protons on N, O, S and halogens are free to move, so the names are of the starting forms.", "total_charge": 0, "method": {"search": "A learned potential (OrbMol-v2), with a correction for the solvent that we fitted to DFT, searched at random for the complexes, intermediates and saddles, with protons passing directly or by way of the other molecules. It kept only paths on which the named etchant breaks the named bond, though a water may bind the centre too, and which leave the cluster's other bonds whole. So an attack by another of the molecules, on another bond or on a capping group may be faster. Most of that search ran on a quicker network that we taught to copy the potential, which then refined the lowest. All structures are closed shells, so no path by way of radicals, or of the solid's own electrons and holes, was searched.", "structures_and_vibrations": "B3LYP-D4 in PySCF, in a C-PCM continuum of water with SMD's radii (but at least 2 Å for metals), then converged the lowest candidates, followed each saddle downhill to both its ends by relaxations in short steps, and gave the vibrations, by differences of its forces. Its basis is def2-SVP on H to F, and def2-TZVP on heavier atoms without the main groups' f functions, with diffuse functions on N, chalcogens and halogens. Every structure, vibration and energy here is from DFT or beyond. ", "energies": "Final energies are single points by PySCF, in the def2-TZVPD basis with density fitting, in SMD's continuum of water at 25 °C, with SMD18's radii for Br and I and at least 2 Å for each metal. Elements past Kr have def2's scalar-relativistic core potentials, and there is no other relativity, no spin–orbit coupling and no counterpoise correction. The second continuum is C-PCM, with 1.2 times the van der Waals radii (1.32 Å for H, and at least 2.4 Å for metals) and no surface tensions. The values in a vacuum are on the same structures. There most ions with two or more negative charges don't bind their last electrons, which only the basis holds in. CCSD(T) is a composite estimate of its basis limit in a vacuum, with ωB97M-V's solvation energy added: Hartree–Fock in quadruple zeta, MP2's correlation extrapolated from triple and quadruple zeta (both by PySCF), and Psi4's DLPNO-CCSD(T) less its local MP2 in triple zeta, with its normal cut-offs, but for a tight one on pairs and looser ones on triples. The bases are jun-cc-pV(n+d)Z for H, B to F and Al to Cl, cc-pwCVnZ for the d block, and aug-cc-pwCVnZ less its highest diffuse shell for the heavier p block, with core potentials from Cu on. The d block's outer cores and the heavier p block's d shells are correlated, and other cores are frozen. On 14 small reactions of ours, the local approximation was 0.014 eV (0.6% of their mean size) from canonical CCSD(T) on average, and at most 0.04 eV (3%), and bound every complex a little too weakly.", "charges_and_bond_orders": "Charges, Wiberg's bond orders (both in intrinsic atomic orbitals) and frontier levels are ωB97M-V's in SMD. Atoms are numbered by their lines in that point's own structure, and angles are in degrees.", "free_energies": "A free energy adds to each method's energy the zero-point and thermal terms of a rigid rotor and harmonic oscillator, with Grimme's free-rotor entropy for soft modes, at 1 mol/L. Each state is the lowest arrangement that was found for it, with no symmetry number or entropy of conformers, so values are for one bond. Changes of conformer and of hydrogen bonds, the moves of protons away from an intermediate's centre or within the reactants' and products' complexes, and a metal's uptake of water are all taken to be fast.", "barriers_and_rates": "The barrier is the largest rise in free energy along the path, from the separate reactants, their complex, or any intermediate that is reached before that rise's top. B3LYP-D4, with estimated thermal terms, judges which minima off the path are so reached. But where such a minimum seemed deep enough to raise the barrier, and its way in lay within about 30 kJ/mol of that top, ωB97M-V at 25 °C settles it for all methods. Every method's barrier is along the path that is lowest by ωB97M-V, which needn't be its own lowest. Rates are Eyring's, with no tunnelling or recrossing. The continuum is that of pure water at 25 °C at every temperature, which is a rough stand-in for a hot or concentrated bath, and its own entropy is counted in the energy. Bringing molecules together costs a gas's entropy here, so a barrier from the separate reactants probably grows too fast with temperature, by roughly 15 kJ/mol in 100 K, and these rates give no reliable activation energy."}, "known_errors": "These calculations missed their check against measurements, in every method. On 31 measured rates of molecules in water, ωB97M-V's barriers are 13 kJ/mol (17%) off on average, which is over a hundredfold in rate. It orders 49 of 53 clearly different pairs of molecules' rates rightly, but its differences are about as far off as the measured ones are large. Against 19 etch rates of Si, Ge and their compounds, each taken as one site's barrier, it's 27 kJ/mol (30%) off, and orders only 16 of 21 clear pairs rightly, so it doesn't predict selectivities. Its 22 activation energies are 30 kJ/mol (51%) too low on average. No molecule tested an oxidation, fluoride's attack on Si, or any bond of Si or Ge but Si–O, and nothing tested HfO₂, ZrO₂, a low-k film or any III–V compound but AlN. For Si–Si and Si–H bonds, ωB97M-V's barriers are 4 kJ/mol (5%) off on average against five etch rates of silicon, in baths with no oxidant. Water's own path also runs in such a bath, so a barrier above water's doesn't mean that this etchant slows the step. In our own tests, three new searches in place of the one, with an earlier and less thorough way of following them up, moved 102 barriers by 4 kJ/mol (6%) on average, 13 of them by over 10, and by at most 26. Converging and vibrating the structures again in a triple-zeta basis on every atom moved 21 smaller cases' barriers by 1.2 kJ/mol (1.4%) on average, and by at most 4. The forces leave out the grid's response. Adding it, on a finer grid, moved 34 structures' free energies by 0.3 kJ/mol on average (0.4% of a typical barrier), and by at most 3.", "separate_reactants": {"about": "The zero of every level is the cluster alone at 1 mol/L, and the etchant together with its waters at 1 mol/L, each in the continuum. That leaves out the coming together of C₄H₁₂N⁺ and OH⁻ from a dilute bath, whose free energy is +6 kJ/mol by ωB97M-V at 1 mol/L, from three waters round each.", "cluster": {"centre": "Si2", "centre's_charge": 0.87, "centre's_neighbours": [{"atoms": "Si2–Si3", "group": "SiH₃, which leaves", "length_ang": 2.346, "bond_order": 0.99, "charge": 0.37}, {"atoms": "Si2–O1", "group": "OH", "length_ang": 1.669, "bond_order": 0.75, "charge": -0.92, "hydrogen_bonds_accepted": 0, "angle_from_the_leaving_atom": 106}, {"atoms": "Si2–H5", "group": "H", "length_ang": 1.489, "bond_order": 0.91, "charge": -0.18, "angle_from_the_leaving_atom": 111}, {"atoms": "Si2–H6", "group": "H", "length_ang": 1.489, "bond_order": 0.9, "charge": -0.18, "angle_from_the_leaving_atom": 111}], "highest_filled_eV": -10.13, "lowest_empty_eV": 0.879}, "etchant_with_its_waters": {"molecules": "C₄H₁₂N⁺ + OH⁻ + 3 H₂O", "highest_filled_eV": -9.823}}, "mechanism": "associative: the centre takes a new group, and the bond breaks afterwards", "lowest_path_found": [{"point": "the reactants' complex", "molecules": "C₄H₁₂N⁺ + Si₂H₅O⁻ + 4 H₂O", "free_energy_at_25_C_kJ_per_mol": {"ωB97M-V": -22.4, "PBE0-D3(BJ)": -25.1, "r²SCAN-D4": -26.0, "LC-ωPBE-D3(BJ)": -20.7, "ωB97M-V in C-PCM": -25.4}, "energy_without_thermal_terms_by_ωB97M-V_kJ_per_mol": -80.0, "centre": "Si2", "centre's_charge": 0.86, "centre's_neighbours": [{"atoms": "Si2–Si3", "group": "SiH₃, which leaves", "length_ang": 2.362, "bond_order": 0.94, "charge": 0.3}, {"atoms": "Si2–O1", "group": "O", "length_ang": 1.614, "bond_order": 0.9, "charge": -1.03, "hydrogen_bonds_accepted": 3, "angle_from_the_leaving_atom": 112}, {"atoms": "Si2–H14", "group": "H", "length_ang": 1.499, "bond_order": 0.88, "charge": -0.2, "angle_from_the_leaving_atom": 107}, {"atoms": "Si2–H15", "group": "H", "length_ang": 1.499, "bond_order": 0.88, "charge": -0.19, "angle_from_the_leaving_atom": 107}], "imaginary_modes_counted_as_real_per_cm": ["13i"]}, {"point": "saddle 1", "what": "Between the two ends of its descents, Si2–O4 forms.", "unstable_mode_per_cm": "118i", "that_mode_mostly_changes": ["Si2–O4"], "free_energy_at_25_C_kJ_per_mol": {"ωB97M-V": 30.7, "PBE0-D3(BJ)": 33.6, "r²SCAN-D4": 30.6, "LC-ωPBE-D3(BJ)": 35.7, "ωB97M-V in C-PCM": 24.6}, "energy_without_thermal_terms_by_ωB97M-V_kJ_per_mol": -34.2, "centre": "Si2", "centre's_charge": 0.86, "centre's_neighbours": [{"atoms": "Si2–Si3", "group": "SiH₃, which leaves", "length_ang": 2.342, "bond_order": 0.95, "charge": 0.33}, {"atoms": "Si2–O1", "group": "OH", "length_ang": 1.679, "bond_order": 0.73, "charge": -0.91, "hydrogen_bonds_accepted": 0, "angle_from_the_leaving_atom": 118}, {"atoms": "Si2–O4", "group": "OH", "length_ang": 2.456, "bond_order": 0.15, "charge": -0.91, "hydrogen_bonds_accepted": 2, "angle_from_the_leaving_atom": 78}, {"atoms": "Si2–H14", "group": "H", "length_ang": 1.483, "bond_order": 0.89, "charge": -0.19, "angle_from_the_leaving_atom": 114}, {"atoms": "Si2–H15", "group": "H", "length_ang": 1.508, "bond_order": 0.86, "charge": -0.22, "angle_from_the_leaving_atom": 106}], "other_imaginary_modes_counted_as_real_per_cm": ["8i"]}, {"point": "intermediate 1", "what": "an adduct", "molecules": "C₄H₁₂N⁺ + Si₂H₇O₂⁻ + 3 H₂O", "free_energy_at_25_C_kJ_per_mol": {"ωB97M-V": -0.2, "PBE0-D3(BJ)": 3.8, "r²SCAN-D4": 6.0, "LC-ωPBE-D3(BJ)": 2.1, "ωB97M-V in C-PCM": 0.5}, "energy_without_thermal_terms_by_ωB97M-V_kJ_per_mol": -59.4, "centre": "Si2", "centre's_charge": 0.89, "centre's_neighbours": [{"atoms": "Si2–Si3", "group": "SiH₃, which leaves", "length_ang": 2.365, "bond_order": 0.93, "charge": 0.27}, {"atoms": "Si2–O1", "group": "OH", "length_ang": 1.874, "bond_order": 0.46, "charge": -0.87, "hydrogen_bonds_accepted": 2, "angle_from_the_leaving_atom": 92}, {"atoms": "Si2–O10", "group": "OH", "length_ang": 1.835, "bond_order": 0.49, "charge": -0.92, "hydrogen_bonds_accepted": 1, "angle_from_the_leaving_atom": 92}, {"atoms": "Si2–H14", "group": "H", "length_ang": 1.497, "bond_order": 0.89, "charge": -0.2, "angle_from_the_leaving_atom": 118}, {"atoms": "Si2–H15", "group": "H", "length_ang": 1.487, "bond_order": 0.88, "charge": -0.2, "angle_from_the_leaving_atom": 120}]}, {"point": "saddle 2", "what": "Between the two ends of its descents, Si2–Si3 breaks.", "unstable_mode_per_cm": "110i", "that_mode_mostly_changes": ["Si2–Si3"], "free_energy_at_25_C_kJ_per_mol": {"ωB97M-V": 11.1, "PBE0-D3(BJ)": 19.4, "r²SCAN-D4": 22.2, "LC-ωPBE-D3(BJ)": 31.2, "ωB97M-V in C-PCM": 3.2}, "energy_without_thermal_terms_by_ωB97M-V_kJ_per_mol": -55.5, "centre": "Si2", "centre's_charge": 1.26, "centre's_neighbours": [{"atoms": "Si2–Si3", "group": "SiH₃, which leaves", "length_ang": 3.068, "bond_order": 0.33, "charge": -0.22}, {"atoms": "Si2–O1", "group": "OH", "length_ang": 1.7, "bond_order": 0.65, "charge": -0.89, "hydrogen_bonds_accepted": 1, "angle_from_the_leaving_atom": 172}, {"atoms": "Si2–O4", "group": "OH", "length_ang": 1.674, "bond_order": 0.69, "charge": -0.89, "hydrogen_bonds_accepted": 1, "angle_from_the_leaving_atom": 85}, {"atoms": "Si2–H14", "group": "H", "length_ang": 1.477, "bond_order": 0.86, "charge": -0.2, "angle_from_the_leaving_atom": 80}, {"atoms": "Si2–H15", "group": "H", "length_ang": 1.474, "bond_order": 0.86, "charge": -0.2, "angle_from_the_leaving_atom": 74}]}, {"point": "intermediate 2", "what": "an intermediate with the bond broken and a new group on the centre", "molecules": "C₄H₁₂N⁺ + SiH₄O₂ + SiH₃⁻ + 3 H₂O", "free_energy_at_25_C_kJ_per_mol": {"ωB97M-V": -20.6, "PBE0-D3(BJ)": -13.2, "r²SCAN-D4": -16.6, "LC-ωPBE-D3(BJ)": 0.9, "ωB97M-V in C-PCM": -34.9}, "energy_without_thermal_terms_by_ωB97M-V_kJ_per_mol": -79.6, "centre": "Si2", "centre's_charge": 1.36, "centre's_neighbours": [{"atoms": "Si2–Si3", "group": "SiH₃, which leaves", "length_ang": 4.226, "bond_order": 0, "charge": -0.27}, {"atoms": "Si2–O1", "group": "OH", "length_ang": 1.644, "bond_order": 0.78, "charge": -0.94, "hydrogen_bonds_accepted": 0, "angle_from_the_leaving_atom": 104}, {"atoms": "Si2–O4", "group": "OH", "length_ang": 1.648, "bond_order": 0.76, "charge": -0.91, "hydrogen_bonds_accepted": 1, "angle_from_the_leaving_atom": 44}, {"atoms": "Si2–H14", "group": "H", "length_ang": 1.482, "bond_order": 0.88, "charge": -0.21, "angle_from_the_leaving_atom": 143}, {"atoms": "Si2–H15", "group": "H", "length_ang": 1.48, "bond_order": 0.88, "charge": -0.2, "angle_from_the_leaving_atom": 73}]}, {"point": "saddle 3", "what": "Between the two ends of its descents, H19 moves from O4 to Si3.", "unstable_mode_per_cm": "1050i", "that_mode_mostly_changes": ["O4–H19", "Si3–H19"], "free_energy_at_25_C_kJ_per_mol": {"ωB97M-V": -20.0, "PBE0-D3(BJ)": -16.8, "r²SCAN-D4": -26.4, "LC-ωPBE-D3(BJ)": -3.2, "ωB97M-V in C-PCM": -30.9}, "energy_without_thermal_terms_by_ωB97M-V_kJ_per_mol": -68.4, "centre": "Si2", "centre's_charge": 1.34, "centre's_neighbours": [{"atoms": "Si2–Si3", "group": "SiH₃, which leaves", "length_ang": 4.12, "bond_order": 0, "charge": -0.06}, {"atoms": "Si2–O1", "group": "OH", "length_ang": 1.654, "bond_order": 0.75, "charge": -0.95, "hydrogen_bonds_accepted": 0, "angle_from_the_leaving_atom": 110}, {"atoms": "Si2–O4", "group": "OH", "length_ang": 1.627, "bond_order": 0.83, "charge": -0.97, "hydrogen_bonds_accepted": 1, "angle_from_the_leaving_atom": 41}, {"atoms": "Si2–H14", "group": "H", "length_ang": 1.486, "bond_order": 0.87, "charge": -0.22, "angle_from_the_leaving_atom": 73}, {"atoms": "Si2–H15", "group": "H", "length_ang": 1.489, "bond_order": 0.86, "charge": -0.22, "angle_from_the_leaving_atom": 139}], "other_changing_bonds": [{"atoms": "Si3–H19", "length_ang": 1.879, "bond_order": 0.51}, {"atoms": "O4–H19", "length_ang": 1.2, "bond_order": 0.42}], "other_imaginary_modes_counted_as_real_per_cm": ["14i"]}, {"point": "the products' complex", "molecules": "C₄H₁₂N⁺ + SiH₃O₂⁻ + SiH₄ + 3 H₂O", "free_energy_at_25_C_kJ_per_mol": {"ωB97M-V": -118.2, "PBE0-D3(BJ)": -98.6, "r²SCAN-D4": -111.6, "LC-ωPBE-D3(BJ)": -103.2, "ωB97M-V in C-PCM": -119.3}, "energy_without_thermal_terms_by_ωB97M-V_kJ_per_mol": -171.2, "centre": "Si2", "centre's_charge": 1.34, "centre's_neighbours": [{"atoms": "Si2–Si3", "group": "SiH₄, which leaves", "length_ang": 7.642, "bond_order": 0, "charge": 0.57}, {"atoms": "Si2–O1", "group": "O", "length_ang": 1.599, "bond_order": 0.95, "charge": -1.09, "hydrogen_bonds_accepted": 2}, {"atoms": "Si2–O4", "group": "OH", "length_ang": 1.668, "bond_order": 0.71, "charge": -0.95, "hydrogen_bonds_accepted": 0}, {"atoms": "Si2–H14", "group": "H", "length_ang": 1.499, "bond_order": 0.83, "charge": -0.26}, {"atoms": "Si2–H15", "group": "H", "length_ang": 1.494, "bond_order": 0.85, "charge": -0.24}]}], "barrier": {"at_25_C_kJ_per_mol": {"ωB97M-V": 53.2, "PBE0-D3(BJ)": 58.7, "r²SCAN-D4": 56.6, "LC-ωPBE-D3(BJ)": 56.4, "ωB97M-V in C-PCM": 49.9}, "range_over_the_methods_kJ_per_mol": 8.8, "that_range_as_percent_of_ωB97M-V's_barrier": 17, "by_ωB97M-V_it_runs": "from the reactants' complex to saddle 1", "its_parts_by_ωB97M-V_kJ_per_mol": {"energy_in_a_vacuum": 34.6, "the_continuum": 11.2, "zero_point_energy": 0.9, "thermal_enthalpy": -4.8, "minus_T_times_entropy": 11.3}, "the_same_rise_by_the_structures'_B3LYP-D4_kJ_per_mol": 66.6}, "rates": [{"celsius": 25, "barrier_by_ωB97M-V_kJ_per_mol": 53.2, "log10_of_the_rate_per_second_with_1_mol_per_L_of_etchant_with_its_parts_together": {"ωB97M-V": 3.5, "PBE0-D3(BJ)": 2.5, "r²SCAN-D4": 2.9, "LC-ωPBE-D3(BJ)": 2.9, "ωB97M-V in C-PCM": 4.0}}, {"celsius": 80, "barrier_by_ωB97M-V_kJ_per_mol": 54.7, "log10_of_the_rate_per_second_with_1_mol_per_L_of_etchant_with_its_parts_together": {"ωB97M-V": 4.8, "PBE0-D3(BJ)": 4.0, "r²SCAN-D4": 4.3, "LC-ωPBE-D3(BJ)": 4.3, "ωB97M-V in C-PCM": 5.3}}], "net_reaction": {"about": "That bond's reaction with the neutral reagent, between separate molecules in the continuum with no explicit water, each at 1 mol/L but for water, which is pure. Against eight measured equilibria, ωB97M-V's net reactions are 28 kJ/mol (109%) too favourable for the four in which HF replaces a borate's OH, and 6 (47%) off on average for the rest.", "smiles": "O + O[SiH2][SiH3] >> O[SiH2]O + [SiH4]", "free_energy_at_25_C_kJ_per_mol": {"ωB97M-V": -119.4, "PBE0-D3(BJ)": -98.7, "r²SCAN-D4": -112.8, "LC-ωPBE-D3(BJ)": -105.2, "CCSD(T)": -114.3, "ωB97M-V in C-PCM": -123.4}, "energy_without_thermal_terms_by_ωB97M-V_kJ_per_mol": -106.0}, "starts_in_the_search": 8599, "series": ["Si–SiH₃, with H or OH on the centre, in which what changes is the number of OH groups on the centre", "MH₂(OH)–M′H₃, in which what changes is the elements M and M′", "SiH₂(OH) bound to a larger piece of Si or SiGe, in which what changes is the group that leaves", "SiH₂(OH) bound to a substituted Si, in which what changes is the group that leaves", "SiH₂(OH) bound to a dopant, in which what changes is the group that leaves", "SiH₂(OH)–SiH₃ with each etchant"], "structures_ang": {"the separate cluster": ["O 1.200 1.192 0.939", "Si -0.329 0.684 0.506", "Si -0.036 -1.177 -0.893", "H 1.281 1.957 1.530", "H -1.120 0.325 1.715", "H -1.060 1.772 -0.199", "H 0.677 -2.265 -0.173", "H -1.366 -1.682 -1.326", "H 0.752 -0.807 -2.098"], "the reactants' complex": ["O -1.604 1.476 -0.663", "Si -2.607 0.221 -0.498", "Si -2.959 -0.334 1.771", "O -2.477 3.844 -1.497", "C 2.828 -2.304 0.788", "N 1.530 -1.817 0.219", "C 1.286 -0.407 0.665", "C 0.414 -2.698 0.697", "C 1.590 -1.862 -1.278", "O 0.416 1.634 -2.339", "O 1.752 3.140 -0.370", "O -0.357 2.529 1.398", "H -0.875 2.124 0.635", "H -2.102 -1.014 -1.182", "H -3.958 0.475 -1.097", "H -3.853 -1.520 1.915", "H -1.687 -0.654 2.476", "H -3.598 0.790 2.514", "H -2.160 2.943 -1.198", "H 2.765 -2.261 1.882", "H 2.991 -3.335 0.454", "H 3.633 -1.653 0.426", "H 2.119 0.216 0.318", "H 0.348 -0.055 0.226", "H 1.225 -0.392 1.759", "H 0.373 -2.644 1.791", "H -0.524 -2.338 0.261", "H 0.618 -3.724 0.370", "H 1.777 -2.896 -1.590", "H 2.404 -1.208 -1.613", "H 0.630 -1.511 -1.674", "H 0.823 0.759 -2.412", "H -0.371 1.507 -1.723", "H 1.076 3.008 0.332", "H 1.381 2.632 -1.126", "H -0.872 3.304 1.667", "H -1.975 4.023 -2.306"], "saddle 1": ["O -0.267 -3.936 0.766", "Si -0.386 -2.477 -0.057", "Si 0.849 -2.246 -2.034", "O 1.923 -2.349 0.771", "C -2.068 1.065 -1.645", "N -1.445 2.026 -0.679", "C 0.044 1.863 -0.701", "C -1.802 3.428 -1.071", "C -1.956 1.747 0.704", "O 1.414 0.729 2.715", "O 1.439 -2.030 3.305", "O 2.901 0.020 0.453", "H 0.616 -4.001 1.168", "H -0.400 -1.257 0.785", "H -1.824 -2.600 -0.491", "H -0.005 -2.276 -3.262", "H 1.828 -3.360 -2.177", "H 1.603 -0.965 -2.083", "H 2.537 -3.038 0.481", "H -1.808 0.045 -1.340", "H -1.677 1.275 -2.647", "H -3.156 1.202 -1.621", "H 0.484 2.578 0.005", "H 0.402 2.059 -1.719", "H 0.287 0.839 -0.401", "H -2.893 3.529 -1.049", "H -1.339 4.117 -0.355", "H -1.421 3.614 -2.082", "H -3.046 1.867 0.703", "H -1.491 2.460 1.395", "H -1.681 0.721 0.973", "H 1.924 0.626 1.879", "H 1.367 -0.196 3.045", "H 2.226 -2.262 3.820", "H 1.684 -2.223 2.335", "H 2.604 0.341 -0.411", "H 2.533 -0.935 0.522"], "intermediate 1": ["O -0.556 0.612 2.837", "Si -0.600 1.996 1.575", "Si -2.878 1.593 1.083", "O -0.929 2.499 -2.272", "C 1.434 -2.418 -2.510", "N 1.054 -1.370 -1.508", "C -0.432 -1.176 -1.525", "C 1.486 -1.806 -0.139", "C 1.731 -0.078 -1.855", "O -0.460 3.268 0.260", "O -1.500 -1.812 2.098", "O 1.905 -0.323 3.396", "H -1.041 0.821 3.649", "H -0.288 2.992 2.648", "H 0.453 1.233 0.855", "H -3.018 0.629 -0.051", "H -3.605 2.825 0.649", "H -3.669 1.013 2.210", "H -0.759 2.769 -1.327", "H 1.112 -2.082 -3.503", "H 2.523 -2.545 -2.485", "H 0.932 -3.355 -2.242", "H -0.692 -0.410 -0.786", "H -0.730 -0.853 -2.529", "H -0.911 -2.129 -1.270", "H 0.981 -2.749 0.100", "H 1.204 -1.028 0.578", "H 2.574 -1.945 -0.146", "H 1.404 0.228 -2.856", "H 1.442 0.675 -1.113", "H 2.815 -0.238 -1.838", "H -0.986 4.063 0.433", "H -1.164 1.562 -2.219", "H -1.218 -1.943 1.181", "H -1.142 -0.917 2.346", "H 1.003 0.052 3.198", "H 2.525 0.349 3.078"], "saddle 2": ["O 0.158 3.294 -1.578", "Si 1.311 2.046 -1.646", "Si 3.093 -0.430 -1.968", "O 1.545 1.817 -0.005", "C -0.086 -3.208 0.374", "N -0.335 -1.823 0.889", "C -0.718 -0.931 -0.254", "C 0.912 -1.300 1.538", "C -1.444 -1.853 1.896", "O -2.829 1.706 1.174", "O -0.249 2.344 2.088", "O -2.483 2.605 -1.388", "H 0.380 4.086 -1.064", "H 2.458 2.643 -2.361", "H 0.512 1.068 -2.407", "H 4.490 -0.906 -1.572", "H 2.417 -1.799 -1.991", "H 3.343 -0.306 -3.469", "H 2.158 1.074 0.139", "H -1.005 -3.574 -0.099", "H 0.191 -3.849 1.219", "H 0.730 -3.165 -0.357", "H -0.885 0.079 0.133", "H -1.636 -1.323 -0.708", "H 0.101 -0.929 -0.981", "H 1.705 -1.259 0.782", "H 1.189 -1.978 2.353", "H 0.706 -0.296 1.925", "H -2.350 -2.230 1.407", "H -1.149 -2.515 2.719", "H -1.605 -0.834 2.266", "H -2.934 0.743 1.146", "H -2.741 1.980 0.226", "H -1.145 2.088 1.774", "H 0.349 2.143 1.338", "H -2.620 1.927 -2.067", "H -1.532 2.863 -1.472"], "intermediate 2": ["O 2.561 0.515 1.044", "Si 2.806 1.407 -0.315", "Si -0.723 3.708 -0.653", "O 1.508 1.455 -1.328", "C -0.542 -1.331 0.437", "N -1.679 -0.514 0.972", "C -2.560 -1.376 1.824", "C -2.474 0.040 -0.171", "C -1.136 0.615 1.797", "O 1.718 -2.861 -1.641", "O 0.703 -0.641 -2.859", "O 2.765 -2.144 0.765", "H 2.621 -0.476 0.957", "H 3.915 0.821 -1.104", "H 3.121 2.776 0.153", "H -2.201 3.510 -0.976", "H -0.600 5.136 -1.179", "H -0.899 4.064 0.821", "H 0.773 2.155 -1.131", "H 0.030 -1.729 1.283", "H -0.953 -2.148 -0.166", "H 0.090 -0.683 -0.177", "H -1.962 -1.771 2.654", "H -2.946 -2.196 1.207", "H -3.385 -0.763 2.205", "H -1.814 0.668 -0.781", "H -3.298 0.638 0.235", "H -2.862 -0.797 -0.763", "H -1.979 1.198 2.185", "H -0.548 0.194 2.620", "H -0.504 1.241 1.156", "H 0.968 -3.463 -1.519", "H 1.338 -2.067 -2.099", "H 1.071 -0.499 -3.744", "H 0.991 0.145 -2.330", "H 2.388 -2.418 -0.112", "H 3.697 -2.410 0.734"], "saddle 3": ["O -1.489 0.730 2.324", "Si -0.040 1.384 2.779", "Si 1.645 3.410 -0.389", "O 1.161 1.198 1.698", "C -1.362 -1.004 -3.012", "N -0.704 -0.359 -1.830", "C -1.418 0.915 -1.494", "C -0.762 -1.287 -0.655", "C 0.727 -0.057 -2.158", "O -1.696 -1.959 2.536", "O 0.725 -3.040 1.909", "O 2.406 -1.071 1.075", "H -1.577 -0.258 2.389", "H -0.329 2.829 2.977", "H 0.372 0.760 4.067", "H 0.430 3.974 -1.097", "H 2.508 3.058 -1.583", "H 2.316 4.693 0.059", "H 1.341 2.065 0.887", "H -1.305 -0.314 -3.862", "H -2.407 -1.213 -2.757", "H -0.831 -1.936 -3.240", "H -2.460 0.675 -1.249", "H -0.920 1.376 -0.634", "H -1.371 1.580 -2.364", "H -0.224 -2.208 -0.910", "H -1.813 -1.505 -0.435", "H -0.289 -0.794 0.199", "H 1.236 -0.997 -2.400", "H 1.191 0.415 -1.285", "H 0.752 0.625 -3.016", "H -1.890 -2.213 3.451", "H -0.812 -2.365 2.338", "H 1.154 -3.469 2.664", "H 1.359 -2.333 1.615", "H 1.942 -0.214 1.297", "H 2.433 -1.094 0.107"], "the products' complex": ["O -1.815 0.625 2.745", "Si -0.635 1.563 3.278", "Si -0.229 0.822 -4.317", "O 0.477 2.006 2.116", "C 1.622 -1.750 1.014", "N 1.178 -1.189 -0.303", "C 1.460 -2.179 -1.392", "C -0.293 -0.906 -0.252", "C 1.925 0.082 -0.579", "O -2.882 1.217 0.445", "O -1.664 -1.988 2.974", "O -0.725 2.717 -0.273", "H 0.003 1.814 -3.238", "H -1.178 2.828 3.873", "H 0.212 0.906 4.318", "H 1.037 0.104 -4.604", "H -1.260 -0.150 -3.876", "H -0.694 1.521 -5.541", "H 0.108 2.295 1.246", "H 2.698 -1.955 0.961", "H 1.064 -2.675 1.203", "H 1.410 -1.011 1.795", "H 0.911 -3.103 -1.175", "H 2.539 -2.372 -1.417", "H 1.127 -1.753 -2.345", "H -0.484 -0.203 0.564", "H -0.821 -1.850 -0.071", "H -0.600 -0.474 -1.210", "H 1.588 0.483 -1.541", "H 1.710 0.791 0.227", "H 2.997 -0.147 -0.615", "H -3.683 1.734 0.613", "H -2.511 0.985 1.363", "H -1.049 -2.286 2.289", "H -1.696 -0.985 2.872", "H -0.298 2.293 -1.033", "H -1.551 2.190 -0.114"]}, "run_times": ["search by a learned potential (OrbMol-v2) plus a model of solvation (37 atoms): 1,584 s on 32 vCPUs (AMD EPYC).", "convergence of saddles, with the descents to their ends, by B3LYP-D4 in C-PCM water, in PySCF, 5 runs (37 atoms): 703 to 1,903 s each on 16 vCPUs (AMD EPYC, Intel Xeon).", "relaxation of the lowest candidates by B3LYP-D4 in C-PCM water, in PySCF, 4 runs (37 atoms): 572 to 889 s each on 16 vCPUs (AMD EPYC).", "vibrations by B3LYP-D4 in C-PCM water, in PySCF, 8 runs (37 atoms): 844 to 1,753 s each on 32 vCPUs (AMD EPYC, Intel Xeon).", "def2-TZVPD single points in PySCF, in four functionals in SMD water, and in ωB97M-V also in C-PCM and a vacuum, 9 runs (37 atoms): 791 to 1,416 s each on 8 vCPUs (AMD EPYC, Intel Xeon).", "search by a learned potential (OrbMol-v2) plus a model of solvation, 4 runs (3 to 9 atoms): 10 to 135 s each on 4 vCPUs (AMD EPYC).", "relaxation of the lowest candidates by B3LYP-D4 in C-PCM water, in PySCF, 4 runs (3 to 9 atoms): 15 to 35 s each on 4 vCPUs (AMD EPYC).", "vibrations by B3LYP-D4 in C-PCM water, in PySCF, 4 runs (3 to 9 atoms): 7 to 72 s each on 4 vCPUs (AMD EPYC).", "search by a learned potential (OrbMol-v2) plus a model of solvation (28 atoms): 2,044 s on 16 vCPUs (AMD EPYC).", "relaxation of the lowest candidates by B3LYP-D4 in C-PCM water, in PySCF (28 atoms): 419 s on 8 vCPUs (AMD EPYC).", "vibrations by B3LYP-D4 in C-PCM water, in PySCF (28 atoms): 659 s on 16 vCPUs (AMD EPYC).", "def2-TZVPD single points in PySCF, in four functionals in SMD water, and in ωB97M-V also in C-PCM and a vacuum, 5 runs (3 to 28 atoms): 18 to 758 s each on 4 vCPUs (AMD EPYC, Intel Xeon)."]}